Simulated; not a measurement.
{"formula": "AgVO3·H2O", "space_group": "Pnma", "property": "point defect", "of": {"defect": "O vacancy", "site": ["O", "4c", 0.4513, 0.25, 0.8372]}, "method": {"name": "DD-RSH-CAM supercell at one k-point, with the atoms held where r²SCAN+rVV10 left them after a search in PBEsol, and corrected for its size", "program": "Our DFT code for the hybrid's energies, with VASP 6.6.1 for the search and the defect's orbitals, our DFT code for the band gap and the permittivities, and pydefect 0.10.1 for the correction", "known_error": "Seven anion vacancies' levels were 0.2 eV from measured ones on average. Those checks against measurement, and any on this hybrid's levels in the notes, took its energies from VASP, and weren't repeated with our DFT code's, which are used here."}, "notes": ["The remaining notes are on the crystal's structure and ground state.", "r²SCAN+rVV10 puts Cu's and Ag's filled d levels too high, so such a compound's gap is typically 0.8 to 1.5 eV too narrow, and can close."], "caution": "Some of these results are doubtful; see the notes after them.", "values": {"host_band_gap_eV": 5.02, "stable_charges": null, "transition_levels": [{"charges": "+2/+1", "above_valence_band_eV": 1.21, "below_conduction_band_eV": 3.81}, {"charges": "+1/-1", "above_valence_band_eV": null, "below_conduction_band_eV": null}]}, "structure": {"cell": {"a": 6.565, "b": 3.69, "c": 15.382}, "sites": [["Ag", "4c", 0.0861, 0.25, 0.0941], ["V", "4c", 0.3804, 0.25, 0.9387], ["O", "4c", 0.0842, 0.25, 0.4685], ["O", "4c", 0.1243, 0.25, 0.9453], ["O", "4c", 0.1995, 0.25, 0.2282], ["O", "4c", 0.4513, 0.25, 0.8372], ["H", "8d", 0.1427, 0.0449, 0.2608]], "relaxed_in": "r²SCAN+rVV10", "starting_structure": "a measured one from the Crystallography Open Database"}, "ground_state": {"method": "r²SCAN+rVV10", "program": "our DFT code", "energy_above_hull_meV_per_atom": 57, "magnetic_order": "none"}, "notes_on_the_results": {"notes": ["Charges from +2 to −2 were calculated, in a supercell of 128 atoms whose images lie 9.9 Å apart. There, at one mean-value k-point, away from Γ, VASP relaxed 19 defect structures with PBEsol, and then, with r²SCAN+rVV10, the best at each charge that the defect held. A relaxation stops, often at its first step in the second functional, once it is predicted to gain under 4 meV more in the first or 8 meV in the second, and that gain is counted. One that runs out of steps may have up to 50 meV left. The size correction (after Kumagai and Oba) uses a static permittivity taken as 6.3 to 14.6 by axis. In our DFT code's perturbation theory with r²SCAN a polar vibration is too near zero in frequency to fix the permittivity, and that vibration is taken as real and very soft. Of three sites it is on the one that is lowest at a charge of +2, by 0.08 and 1.43 eV in PBEsol. Its other charges were started only there, and on another site its levels may differ. Of the four sites that O has, only three were calculated.", "VASP then ran DD-RSH-CAM on five of the defect's structures and on the perfect cell, with the atoms held. Those are the states that were stable in r²SCAN or might become so, and the hybrid hasn't tested any other charge. The valence-band top is the perfect cell's highest level, moved by r²SCAN's step from its k-point to the true top, and the gap of 5.0 eV is DD-RSH-CAM's by our DFT code. DD-RSH-CAM's share of exact exchange falls from 100% at short range to 24% at long range, which is the inverse of the crystal's electronic permittivity, and is half way between at 0.4 Å. Where a band edge is made of d levels whose shell isn't full, DD-RSH-CAM's gap can be far too wide: by 1 to 3 eV in the monoxides from MnO to NiO (Liu et al., 2020, J. Phys.: Condens. Matter 32, 015502). In our tests it is 0.7 eV too wide in TiO₂, whose shell is empty, and in LiCoO₂, whose cobalt has no moment, it is 6.5 eV where HSE06 gives 4.2. Our DFT code then ran each of VASP's DD-RSH-CAM supercells again, with its own PAW files, starting from VASP's spins, and sought no other spin. The hybrid's energies and forces, the potentials for its size corrections and the perfect cell's levels are all our DFT code's. VASP's runs give only the shapes and heights of the defect's orbitals, which decide whether a state counts, and the atoms' shares of the spin.", "At a charge of 0 it was run only without spin, between two states that have spin. So a lower state there may have been missed, and the level that skips it isn't settled.", "As the Fermi level rises through the gap, the defect's charge seems to go from +2 to +1, then −1. (+2/+1) lies 1.21 eV above the valence-band top and 3.81 eV below the conduction-band bottom. (+1/−1) isn't settled, and came out 3.14 eV above the valence-band top and 1.88 eV below the conduction-band bottom. It takes more than one electron at once (negative U), and there the charge 0 lies 0.58 eV higher.", "At a charge of +2, one O atom nearby moves 3.5 Å, into the empty site (so that the vacancy is then on that atom's site), and then has 1 V at 1.62 Å. At a charge of +1, with one unpaired electron and 80% of the atoms' spin on one V, one O atom nearby moves 3.6 Å, into the empty site (so that the vacancy is then on that atom's site), and then has 1 V at 1.63 Å. At a charge of −1, with one unpaired electron and 79% of the atoms' spin on one V, one O atom nearby moves 2.7 Å, into the empty site (so that the vacancy is then on that atom's site), and then has 2 H at 1.63 Å and 1 V at 1.66 Å.", "At a charge of +2, DD-RSH-CAM leaves a force of 6.8 eV/Å, net of any in the perfect cell, on an atom, so that state might gain up to some tenths of an eV by relaxing.", "At a charge of +2, +1 and −1 the vacancy has moved from the site that is named to a neighbouring one, which may be of another kind. Only the nearest neighbours are listed, so longer bonds may be left out.", "The remaining notes are on the crystal's structure and ground state.", "The crystal's relaxation moved far from the starting structure.", "Its volume ends 9% smaller and its cell's a ends 8% shorter than in the measured structure from which it began. The calculation leaves out thermal and zero-point expansion."]}, "run_times": {"this_property": ["Our DFT code, r²SCAN DFPT permittivity and Born charges with their ground state (32 atoms, 40 k-points, further k-points of its own for the field's response): 21 s on 16 vCPUs (Intel Xeon).", "Our DFT code, RPA@r²SCAN dielectric matrix at one q-point with its ground state (32 atoms, 4 k-points, 1,555 empty bands, 150 eV screening cutoff): 71 s on 16 vCPUs (AMD EPYC).", "Our DFT code, DD-RSH-CAM single point (32 atoms, 24 k-points): 2.3 min on 16 vCPUs (Intel Xeon).", "Our DFT code, DD-RSH-CAM's screened stand-in single point with band energies (32 atoms, 24 k-points, bands at 3 k-points): 2.9 min on 16 vCPUs (AMD EPYC).", "Our DFT code, r²SCAN single point (32 atoms, 24 k-points): 12 s on 4 vCPUs (AMD EPYC).", "Our DFT code, r²SCAN single point (32 atoms, 108 k-points): 17 s on 16 vCPUs (AMD EPYC).", "Our DFT code, r²SCAN single point with band energies, 3 runs (32 atoms, 24 k-points): from 10 s (bands at 25 k-points) to 14 s (bands at 36 k-points) on 16 vCPUs (AMD EPYC), summing to 38 s.", "Our DFT code, HSE06 single point with band energies (32 atoms, 24 k-points, bands at 3 k-points): 2.7 min on 16 vCPUs (AMD EPYC).", "Our DFT code, r²SCAN single point with band energies (32 atoms, 64 k-points, bands at 4 k-points): 9 s on 16 vCPUs (AMD EPYC).", "Our DFT code, r²SCAN DFPT Γ-point phonons, permittivity and Born charges with their ground state (32 atoms, 40 k-points, further k-points of its own for the field's response): 76 s on 16 vCPUs (AMD EPYC).", "pydefect, finite-size charge corrections, 23 runs: 2 to 6 s each on 4 vCPUs (AMD EPYC), summing to 78 s.", "pydefect, finite-size charge corrections, 4 runs: 3 to 4 s each on 16 vCPUs, summing to 13 s.", "Our DFT code, DD-RSH-CAM single point of a supercell, 5 runs (127 atoms, 1 k-point): from 3.1 min to 23 min (spin-polarised) on 16 vCPUs (Intel Xeon), summing to 58 min.", "Our DFT code, DD-RSH-CAM single point of a supercell (128 atoms, 1 k-point): 7.0 min on 4 vCPUs (Intel Xeon).", "Its runs, timed or not, include those on the perfect crystal, and the semilocal search for the defect's structures."]}}